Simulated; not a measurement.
{"formula": "BaY2O4", "space_group": "Pnma", "property": "band gap", "method": {"name": "HSE06, without phonons or spin–orbit coupling, but for the values that name the coupling", "program": "dft"}, "caution": "The crystal's structure or ground state is in some doubt; see the notes after the results.", "structure": {"cell": {"a": 10.412, "b": 3.455, "c": 12.126}, "sites": [["Ba", "4c", 0.2468, 0.25, 0.149], ["Y", "4c", 0.0736, 0.25, 0.3888], ["Y", "4c", 0.078, 0.25, 0.8911], ["O", "4c", 0.0709, 0.25, 0.5742], ["O", "4c", 0.2906, 0.25, 0.8406], ["O", "4c", 0.384, 0.25, 0.5183], ["O", "4c", 0.4814, 0.25, 0.283]], "relaxed_in": "r²SCAN", "starting_structure": "a calculated one from the Materials Project"}, "values": {"band_gap_eV": 4.84, "gap_type": "direct", "valence_top_at": "Γ", "conduction_bottom_at": "Γ", "least_direct_gap_eV": 4.84, "band_gap_with_spin_orbit_eV": 4.84}, "ground_state": {"method": "r²SCAN", "program": "dft", "energy_above_hull_meV_per_atom": 0, "band_gap_eV": 3.86, "magnetic_order": "none"}, "notes_on_the_results": {"notes": ["Spin–orbit coupling doesn't change the gap in r²SCAN on this structure, and so is taken not to change HSE06's.", "The remaining notes are on the crystal's structure and ground state.", "Learned potentials relaxed some other structures of this formula and put them higher, and DFT didn't calculate them, so one may still be lower."], "on_the_method": {"known_error": "In our tests on crystals other than halides to which it gave 4 to 6 eV, HSE06 missed 14 measured band gaps by 0.4 eV on average, nearly always too narrow, and 28 edges of absorption by as much, either way."}}, "run_times": {"this_property": ["HSE06 single point (28 atoms, 12 k-points): 69 s on 16 vCPUs (AMD EPYC).", "r²SCAN+SOC single point with band energies (28 atoms, 24 k-points, with a search for the band edges): 17 min on 16 vCPUs (Intel Xeon).", "Together these used 4.9 vCPU-hours.", "Of these, the runs added for a study of the band edges with spin–orbit coupling used 4.6 vCPU-hours."]}}